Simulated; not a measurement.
{"formula": "Ca2AcUO6", "space_group": "R3", "property": "Bader charges", "method": {"name": "r²SCAN+U (U = 1 eV on uranium), with Bader's analysis of the density", "program": "our DFT code", "known_error": "In our tests on over 100 crystals, our DFT code's and VASP's mean charges of an element differed by 0.01 e in the median, and by about 0.3 e at most, in perchlorates, where our DFT code's match a calculation with all the electrons."}, "notes": ["A Bader charge is not an oxidation state: in a salt it's usually smaller, and in an alloy it also counts how the atoms share the space.", "Our own script averages the atoms' charges, and gives any maximum of the density on a bond between two like atoms of a non-metal or metalloid to those atoms.", "The values leave out spin–orbit coupling.", "The remaining notes are on the crystal's structure and ground state.", "The ground state's moments on uranium are the spins alone, without the orbital moments that spin–orbit coupling brings. The real moments on uranium, and their order, may be quite different, or they may vanish.", "In our tests on UO₂, CeO₂ and CeF₃, the gap in r²SCAN+U was about 1 to 3 eV too narrow (against the measured gaps in Chen and Kaltsoyannis, J. Phys. Chem. C 126, 11426, 2022; Lukens et al., Chemical Science, 2023; and Itoh et al., Journal of Luminescence, 2009).", "With spin–orbit coupling a gap in r²SCAN+U is usually too narrow, so it needn't be nearer the real one than the gap without.", "r²SCAN+U can choose the wrong magnetic order, or give one to a crystal that really has none."], "caution": "The crystal's structure or ground state is in some doubt; see the notes after the results.", "structure": {"cell": {"a": 5.98, "c": 15.482}, "sites": [["Ca", "3a", 0, 0, 0], ["Ca", "3a", 0, 0, 0.4908], ["Ac", "3a", 0, 0, 0.2191], ["U", "3a", 0, 0, 0.7041], ["O", "9b", 0.016, 0.7359, 0.6116], ["O", "9b", 0.0335, 0.3403, 0.7685]], "relaxed_in": "r²SCAN+U (U = 1 eV on uranium)", "starting_structure": "a calculated one from the Alexandria database"}, "values": {"mean_charges_e": {"Ca": 1.58, "Ac": 2.26, "U": 2.78, "O": -1.37}, "mean_basin_volumes_Å3": {"Ca": 12.2, "Ac": 22.6, "U": 16.1, "O": 16.1}}, "ground_state": {"method": "r²SCAN+U", "program": "our DFT code", "energy_above_hull_meV_per_atom": 43, "magnetic_order": "ferromagnetic", "kind_of_order_is_decided_in_this_method": false}, "notes_on_the_results": {"notes": ["The remaining notes are on the crystal's structure and ground state.", "The magnetic order is undecided, since the lowest states are too close to rank with confidence."]}, "run_times": {"this_property": ["Our DFT code, r²SCAN+U single point with Bader charges (10 atoms, 392 k-points, spin-polarised): 48 s on 16 vCPUs (Intel Xeon)."]}}